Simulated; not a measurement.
{"formula": "NaAlSi2O6", "space_group": "C2/c", "property": "lattice thermal conductivity", "of": {"temperature_K": 600}, "method": {"name": "the phonons' Boltzmann equation with three-phonon, four-phonon and isotope scattering, and wave-like tunnelling between branches, on forces from r²SCAN", "program": "The DFT code, phono3py 4.13 and FourPhonon 1.3, with our own scripts for the force constants", "known_error": "In our test of r²SCAN near 300 K on 44 crystals that are bonded in three dimensions, it lay typically 13% above single crystals' measured values and 50% above polycrystals', and one in ten was off by a factor of 2."}, "notes": ["The conductivity is a mean over directions, for the perfect lattice as it is at 0 K, whether or not that survives to this temperature.", "The force constants were fitted to the forces in 70 randomly displaced supercells, with Born charges found by perturbation theory with r²SCAN.", "The strongest bonds set the cubic forces' share, which says little of a loosely held atom.", "The carriers' medians are weighted by the heat that each mode carries, and that of the free path needn't be the product of the other two. These medians follow whichever modes still carry the heat, so more scattering can raise them.", "Branches are counted from the lowest at each wavevector.", "The phonons' mesh has 350 wavevectors, and a listed mode's share of the heat is that of all its equivalent wavevectors together. The modes nearest Γ also stand for the longer waves that the mesh misses, so their shares, and those of the lowest frequencies, depend on the mesh. The four-phonon rates are sampled at random, so the lifetime and share of a mode that is scattered mostly that way can be far off.", "Tunnelling between branches is in the conductivity, and is left out of the shares of the heat and of the medians.", "An element's sites are numbered in the order in which the structure lists them.", "Wavevectors q are in the reciprocal axes of the conventional cell.", "The remaining notes are on the crystal's structure and ground state.", "The gap in r²SCAN is typically 20 to 30% too narrow, by our tests."], "caution": "The crystal's structure or ground state is in some doubt; see the notes after the results.", "values": {"conductivity_W_per_m_K": 4.7, "conductivity_by_axis_W_per_m_K": {"a": 4.0, "b": 4.3, "c": 5.8}, "isotopically_pure_conductivity_W_per_m_K": 4.7, "conductivity_in_100_nm_grains_W_per_m_K": 4.0, "conductivity_by_axis_within_one_100_nm_grain_W_per_m_K": {"a": 3.3, "b": 3.5, "c": 5.2}, "frequency_below_which_heat_is_carried_in_100_nm_grains_cm-1": {"50%": 126, "90%": 531}, "percent_of_heat_by_the_lowest_three_branches_in_100_nm_grains": 53, "lattice_thermal_diffusivity_mm2_per_s": 1.3, "isochoric_heat_capacity_MJ_per_m3_K": 3.56, "heat_carriers": {"median_free_path_nm": 10, "median_speed_km_per_s": 4.4, "median_lifetime_ps": 2.4, "percent_of_heat_capacity_that_carries_half_the_heat": 0.74}, "frequency_below_which_heat_is_carried_cm-1": {"50%": 100, "90%": 456}, "percent_of_heat_by_frequency_cm-1": {"0 to 100": 49, "100 to 200": 23, "200 to 300": 9, "300 to 400": 7, "400 to 500": 3, "500 to 600": 2, "600 to 700": 1, "700 to 800": 1, "over 800": 4}, "percent_of_heat_by_branch": {"1": 16, "2": 28, "3": 18, "4": 3, "5": 3, "6": 1, "7 to 60": 31}, "modes_that_carry_the_most_heat": [{"branch": 2, "at": "q = (1/5, 1/5, 0)", "equivalent_wavevectors": 4, "frequency_cm-1": 54, "speed_km_per_s": 4.8, "lifetime_ps": 20, "percent_of_heat": 4.4}, {"branch": 3, "at": "q = (1/5, 0, 0)", "equivalent_wavevectors": 2, "frequency_cm-1": 65, "speed_km_per_s": 8.6, "lifetime_ps": 12, "percent_of_heat": 4.3}, {"branch": 3, "at": "q = (0, 1/5, 0)", "equivalent_wavevectors": 2, "frequency_cm-1": 68, "speed_km_per_s": 8.6, "lifetime_ps": 8.9, "percent_of_heat": 3.6}, {"branch": 2, "at": "q = (0, 0, 1/7)", "equivalent_wavevectors": 2, "frequency_cm-1": 51, "speed_km_per_s": 5.2, "lifetime_ps": 16, "percent_of_heat": 2.8}, {"branch": 2, "at": "q = (0, 1/5, 0)", "equivalent_wavevectors": 2, "frequency_cm-1": 44, "speed_km_per_s": 5.5, "lifetime_ps": 16, "percent_of_heat": 2.7}, {"branch": 3, "at": "q = (1/5, 1/5, 0)", "equivalent_wavevectors": 4, "frequency_cm-1": 93, "speed_km_per_s": 8.0, "lifetime_ps": 3.2, "percent_of_heat": 1.9}, {"branch": 2, "at": "q = (1/5, 0, −1/7)", "equivalent_wavevectors": 2, "frequency_cm-1": 54, "speed_km_per_s": 5.5, "lifetime_ps": 8.7, "percent_of_heat": 1.7}, {"branch": 1, "at": "q = (1/5, 0, 0)", "equivalent_wavevectors": 2, "frequency_cm-1": 32, "speed_km_per_s": 4.5, "lifetime_ps": 15, "percent_of_heat": 1.5}], "heat_capacity_weighted_anharmonic_linewidth_percent_of_frequency": 3.1, "cubic_forces_at_classical_thermal_displacements_percent_of_harmonic": 18, "four_phonon_percent_of_heat_carrying_phonons_scattering": 16, "tunnelling_percent_of_conductivity": 22}, "structure": {"cell": {"a": 9.431, "b": 8.562, "c": 5.228, "beta": 107.63}, "sites": [["Na", "4e", 0, 0.1995, 0.25], ["Al", "4e", 0, 0.5936, 0.25], ["Si", "8f", 0.2093, 0.0936, 0.7716], ["O", "8f", 0.1092, 0.4237, 0.1284], ["O", "8f", 0.1385, 0.2635, 0.7055], ["O", "8f", 0.1463, 0.0075, 0.9935]], "relaxed_in": "r²SCAN", "starting_structure": "a measured one from the Crystallography Open Database"}, "ground_state": {"method": "r²SCAN", "program": "dft", "energy_above_hull_meV_per_atom": 0, "magnetic_order": "none"}, "notes_on_the_results": {"notes": ["The conductivity would be 18% higher without four-phonon scattering, and unchanged in the relaxation-time approximation.", "Our own correction for the longest sound waves, which phono3py's mesh samples poorly, gives 12% of the conductivity.", "The grains' walls are taken to scatter every phonon. The conductivity in grains includes 1.0 W/(m K) of tunnelling, which was calculated again with the walls' scattering added to the modes' widths. The values by axis within one grain include tunnelling.", "Tunnelling isn't calculated again for the mean values without four-phonon scattering and with one isotope of each element, but is held at 1.0 W/(m K).", "By the fitted force constants, the lowest optical mode at Γ is 128 cm⁻¹, with 86% of its kinetic energy on Na; and the lowest mode of the waves that double the cell, at the zone-boundary point q = (1, 0, 0), is 82 cm⁻¹, with 54% of its kinetic energy on O (42% on O3 and 10% on O1), 25% on Na and 15% on Si. A mode can be low because its atoms are heavy, so these shares needn't show which atom is held most loosely.", "A separate calculation of its harmonic spectrum, by frozen waves, found no imaginary mode at its own wavevectors.", "The remaining notes are on the crystal's structure and ground state.", "Learned potentials relaxed some other structures of this formula and put them higher, and DFT didn't calculate them, so one may still be lower."]}, "run_times": {"this_property": ["Drawing of randomly displaced supercells: 2 s on 4 vCPUs (Intel Xeon).", "r²SCAN single point, 68 runs: from 6 s (60 atoms, 2×2×2 k-mesh) to 22 s (100 atoms, 6 k-points) on 16 vCPUs (AMD EPYC), summing to 13 min.", "r²SCAN single point, 6 runs: from 17 s to 21 s (both of those: 60 atoms, 6 k-points) on 4 vCPUs (AMD EPYC), summing to 1.9 min.", "r²SCAN DFPT permittivity and Born charges with their ground state (20 atoms, 48 k-points, further k-points of its own for the field's response): 12 s on 16 vCPUs (AMD EPYC).", "phono3py and FourPhonon, phonon Boltzmann transport with three-phonon scattering and randomly sampled four-phonon processes, after a fit of force constants to given forces (20 atoms, 350 three-phonon q-points): 7.4 min on 16 vCPUs (AMD EPYC).", "Together these used 5.7 vCPU-hours."]}}